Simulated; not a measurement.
{"formula": "PrNi2", "space_group": "Fd-3m", "property": "shifts of the vibrations at Γ with pressure", "method": {"name": "harmonic modes at Γ, from force constants by perturbation theory in r²SCAN, in cells with 2% less and more volume, with the shape and atoms relaxed", "program": "Our DFT code, with our own scripts for the modes and their slopes", "known_error": "In our only test on a metal, Sb, the slope was nearly twice the measured one, while in 14 insulators without moments, half of 62 measured slopes, all under 10 cm⁻¹ per GPa, were met within 0.4."}, "notes": ["A Grüneisen parameter is −d ln ν/d ln V, and a slope is that times the frequency over the bulk modulus, both at zero pressure and 0 K.", "In our tests, two codes' Grüneisen parameters differed by up to 0.15 for lines above 170 cm⁻¹, and mostly by up to 0.4 for those from 90 to 150, and none under 90 was compared. For a line near 90 cm⁻¹ that pressure softens fast, they were −5.9 and −4.4.", "In our tests on 20 non-magnetic metals in r²SCAN, 1.5 times the k-points along each axis changed the highest line's Grüneisen parameter by 3% or less in 18, and by 10 and 14% in the other two.", "The k-points can move a metal's low modes far: in our tests a denser mesh raised one by half in one metal, and made a large imaginary one real in another.", "Our tests of these vibrations against measurement had no crystal with a partly filled 4f shell in the core.", "The remaining notes are on the crystal's structure and ground state.", "A real form can lie above another if it is made at high pressure or temperature. DFT can also misrank two forms, as r²SCAN puts rutile above anatase, and hcp Co above bcc.", "Pr is calculated as trivalent, with its 4f electrons held in the core, so their moment and levels are left out. Its PAW file is pslibrary's, regenerated with an added f projector that was set by agreement with VASP."], "caution": "Some of these results are doubtful; see the notes after them.", "values": {"highest_mode_slope_cm-1_per_GPa": 6.0, "highest_mode_gruneisen_parameter": 3.32, "least_gruneisen_parameter_of_modes_from_50_cm-1": 1.0, "modes": [{"frequency_cm-1": 106, "symmetry": "T1u", "allowed_in": "infrared", "gruneisen_parameter": 2.1, "slope_cm-1_per_GPa": 2.0, "kinetic_energy_and_motion": "Ni 61%, Pr 39%"}, {"frequency_cm-1": 142, "symmetry": "T2g", "allowed_in": "Raman", "gruneisen_parameter": 1.3, "slope_cm-1_per_GPa": 1.6, "kinetic_energy_and_motion": "Pr 100%"}, {"frequency_cm-1": 145, "symmetry": "T2u", "allowed_in": "neither Raman nor infrared", "gruneisen_parameter": 1.0, "slope_cm-1_per_GPa": 1.3, "kinetic_energy_and_motion": "Ni 100%"}, {"frequency_cm-1": 167, "symmetry": "Eu", "allowed_in": "neither Raman nor infrared", "gruneisen_parameter": 2.2, "slope_cm-1_per_GPa": 3.1, "kinetic_energy_and_motion": "Ni 100%"}, {"frequency_cm-1": 187, "symmetry": "T1u", "allowed_in": "infrared", "gruneisen_parameter": 2.61, "slope_cm-1_per_GPa": 4.2, "kinetic_energy_and_motion": "Ni 94%"}, {"frequency_cm-1": 209, "symmetry": "A2u", "allowed_in": "neither Raman nor infrared", "gruneisen_parameter": 3.32, "slope_cm-1_per_GPa": 6.0, "kinetic_energy_and_motion": "Ni 100%"}], "bulk_modulus_GPa": 116}, "structure": {"origin_choice": 2, "cell": {"a": 7.301}, "sites": [["Pr", "8a", 0.125, 0.125, 0.125], ["Ni", "16d", 0.5, 0.5, 0.5]], "relaxed_in": "r²SCAN", "starting_structure": "a calculated one from the Materials Project"}, "ground_state": {"method": "r²SCAN", "program": "our DFT code", "energy_above_hull_meV_per_atom": 32, "magnetic_order_without_4f_moments": "none"}, "notes_on_the_results": {"notes": ["If it's really a metal, free electrons largely hide the infrared lines.", "A separate calculation of its harmonic spectrum, by frozen waves, found no imaginary mode at its own wavevectors.", "The remaining notes are on the crystal's structure and ground state.", "The crystal lies 32 meV per atom above another structure of this formula, one from Alexandria in space group P6/mmm."]}, "run_times": {"this_property": ["Our DFT code, r²SCAN relaxation in a fixed cell, 3 runs (6 atoms, 1,024 k-points, 1 step): 20 s each on 4 vCPUs (Intel Xeon), summing to 60 s.", "Our DFT code, r²SCAN DFPT Γ-point phonons with their ground state, 3 runs (6 atoms, 1,024 k-points): 3.5 to 4.4 min each on 16 vCPUs (Intel Xeon), summing to 11 min.", "Together these used 3.1 vCPU-hours."]}}